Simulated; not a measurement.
{"formula": "MgMn6O12", "space_group": "Cc", "property": "refractive index and optical absorption", "method": {"name": "r²SCAN+U by independent particles, moved to HSE06's gap, without excitons, local fields, phonons or spin–orbit coupling", "program": "dft", "known_error": "We have no test on magnets, and in our tests on 54 other crystals with direct gaps over 1.2 eV, it missed the refractive index measured below the gap by 3% on average."}, "notes": ["In a magnet one shift for all transitions is crude, and those within an ion's own shell, which colour many such crystals, are missing.", "The onsets share the error of HSE06's gap. In our tests on 44 magnetic insulators of 3d metals, HSE06 missed the measured gap, mostly an edge of absorption, by 0.7 eV on average, and was usually too wide.", "Coordinates of k are in the reciprocal axes of the conventional cell.", "The remaining notes are on the crystal's structure and ground state.", "In our tests on oxides, the gap in r²SCAN with a U missed measured ones by 0.5 eV on average, and was about as often too wide as too narrow.", "r²SCAN+U can choose the wrong magnetic order, or give one to a crystal that really has none."], "structure": {"cell": {"a": 9.745, "b": 5.67, "c": 14.284, "beta": 94.14}, "sites": [["Mg", "4a", 0.0007, 0.126, -0.0002], ["Mn", "4a", 0.0156, 0.1245, 0.3042], ["Mn", "4a", 0.0213, 0.3743, 0.8013], ["Mn", "4a", 0.2333, 0.3751, 0.4717], ["Mn", "4a", 0.2669, 0.1246, 0.9741], ["Mn", "4a", 0.2697, 0.1236, 0.6544], ["Mn", "4a", 0.2697, 0.373, 0.1544], ["O", "4a", 0.1045, 0.3735, 0.3725], ["O", "4a", 0.1063, 0.1251, 0.8785], ["O", "4a", 0.1544, 0.1114, 0.5348], ["O", "4a", 0.1542, 0.3607, 0.0352], ["O", "4a", 0.1753, 0.1246, 0.204], ["O", "4a", 0.1766, 0.3752, 0.7032], ["O", "4a", 0.3521, 0.1418, 0.4292], ["O", "4a", 0.3545, 0.3751, 0.5874], ["O", "4a", 0.3531, 0.3909, 0.9297], ["O", "4a", 0.3641, 0.1245, 0.091], ["O", "4a", 0.4127, 0.1241, 0.7478], ["O", "4a", 0.4149, 0.3738, 0.2466]], "relaxed_in": "r²SCAN+U (U = 1.7 eV on Mn)", "starting_structure": "a calculated one from the Materials Project"}, "values": {"refractive_index_at_long_wavelengths": 2.39, "electronic_permittivity": 5.72, "refractive_index_at_589_nm": 2.55, "refractive_index_at_589_nm_by_polarisation": {"at 19° from a": 2.41, "at 23° from c": 2.54, "along b": 2.68}, "birefringence_at_long_wavelengths": 0.261, "birefringence_at_589_nm": 0.273, "abbe_number": 11, "onset_of_direct_absorption_at_1_per_μm_eV": 2.91, "onset_above_band_gap_eV": 0.04, "onset_of_direct_absorption_at_10_per_μm_eV": 3.32, "direct_absorption_at_589_nm_per_μm": 0, "efficiency_of_an_ideal_solar_cell_0.5_μm_thick_by_direct_absorption_percent": 5.6}, "ground_state": {"method": "r²SCAN+U", "program": "dft", "energy_above_hull_meV_per_atom": 25, "magnetic_order": "antiferromagnetic"}, "notes_on_the_results": {"notes": ["Every transition is moved up by 1.24 eV, which makes the least direct gap 2.90 eV, as in HSE06. The band gap in HSE06 is 2.88 eV, and without phonons nothing is absorbed between the two. The calculated cell is nearly 4 copies of a smaller one, whose bands it folds together, so the least direct gap here may be an indirect gap of that smaller cell.", "The transition across r²SCAN+U's least direct gap, at a point near k = (0.28, 0.44, −0.11) in this cell's folded zone, is forbidden or nearly so: its Kane energy 2|p|²/m is under 0.01 eV. The first transition at that point whose mean Kane energy is 1 eV or more lies 2.39 eV higher.", "Some polarisation reaches 1 per μm at 2.90 eV, and at 3.04 eV all of them do, a spread of 0.14 eV. The first polarisation lies at 34° from a and the last at 40° from c, 88° apart.", "Up to 10 eV, the mean ε₂, smoothed by 0.1 eV, has a peak of 9.2 at 5.4 eV.", "Sunlight (AM1.5G) offers 2.6 mA/cm² above the band gap of 2.88 eV, of which a film 500 nm thick on a mirror, with no reflection at its front, absorbs 2.4. With only the radiative loss of a perfect absorber with that gap, a film's efficiency would be 5.6%."]}, "run_times": {"this_property": ["HSE06 single point with band energies (38 atoms, 30 k-points, bands at 8 k-points, spin-polarised): 2.7 min on 32 vCPUs (AMD EPYC).", "r²SCAN+U single point with independent-particle optics (38 atoms, 128 k-points, 326 bands, k·p interpolation between the k-points, spin-polarised): 8.2 min on 16 vCPUs (AMD EPYC).", "r²SCAN+U single point with independent-particle optics (38 atoms, 128 k-points, 1 k-point for the optics, 110 empty bands, spin-polarised): 6.7 min on 16 vCPUs (AMD EPYC).", "Together these used 5.4 vCPU-hours."]}}